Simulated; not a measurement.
{"formula": "CdGa2S4", "space_group": "I-4", "property": "refractive index and optical absorption", "method": {"name": "r²SCAN by independent particles, moved to HSE06's gap, without excitons, local fields, phonons or spin–orbit coupling", "program": "dft", "known_error": "In our tests on 54 crystals with direct gaps over 1.2 eV, it missed the refractive index measured below the gap by 3% on average, while Abbe numbers were about a quarter too high, and absorption near the edge was often only half the measured."}, "notes": ["The onsets share the error of HSE06's gap. In our tests on 150 semiconductors to which it gave 1 to 4 eV, HSE06 missed the measured gap by 0.3 eV on average, and was up to about 1 eV too narrow in ionic ones.", "The remaining notes are on the crystal's structure and ground state.", "The gap in r²SCAN is typically 20 to 30% too narrow, by our tests."], "caution": "The crystal's structure or ground state is in some doubt; see the notes after the results.", "values": {"refractive_index_at_long_wavelengths": 2.31, "electronic_permittivity": 5.33, "refractive_index_at_589_nm": 2.41, "refractive_index_at_589_nm_by_polarisation": {"across c": 2.42, "along c": 2.4}, "birefringence_at_long_wavelengths": 0.018, "birefringence_at_589_nm": 0.016, "abbe_number": 16, "onset_of_direct_absorption_at_1_per_μm_eV": 3.33, "onset_above_band_gap_eV": 0.03, "onset_of_direct_absorption_at_10_per_μm_eV": 4.22, "direct_absorption_at_589_nm_per_μm": 0, "efficiency_of_an_ideal_solar_cell_0.5_μm_thick_by_direct_absorption_percent": 2.0}, "measured": ["Measured: electronic permittivity 6.2 (along c, 300 K).", "Measured: refractive index 2.3 (in the basal plane).", "Measured: refractive index 2.3 (single crystal, at 500 nm, in the basal plane)."], "structure": {"cell": {"a": 5.6, "c": 10.198}, "sites": [["Cd", "2a", 0, 0, 0], ["Ga", "2b", 0, 0, 0.5], ["Ga", "2c", 0, 0.5, 0.25], ["S", "8g", 0.2332, 0.2271, 0.6354]], "relaxed_in": "r²SCAN", "starting_structure": "a measured one from the Crystallography Open Database"}, "ground_state": {"method": "r²SCAN", "program": "dft", "energy_above_hull_meV_per_atom": 0, "magnetic_order": "none"}, "notes_on_the_results": {"notes": ["Every transition is moved up by 0.58 eV, which makes the least direct gap 3.30 eV, as in HSE06. That is also its band gap.", "The transition across r²SCAN's least direct gap, at Γ, is allowed: its Kane energy 2|p|²/m is 9.41 eV, as a mean over polarisations (9.5 across c and 9.2 along c). That is summed over the 3 transitions within about 0.03 eV of the lowest.", "The polarisations' onsets lie close together: their spread, from where one reaches 1 per μm to where all do, is 0.02 eV.", "Up to 10 eV, the mean ε₂, smoothed, has a peak of 9.0 at 6.9 eV.", "The remaining notes are on the crystal's structure and ground state.", "Learned potentials relaxed some other structures of this formula and put them higher, and DFT didn't calculate them, so one may still be lower."]}, "run_times": {"this_property": ["HSE06 single point with band energies (7 atoms, 4×4×4 k-mesh, bands at 2 k-points): 18 s on 16 vCPUs (Intel Xeon).", "r²SCAN single point with independent-particle optics, 2 runs (7 atoms, 5×5×5 k-mesh): 9 s (1 k-point for the optics, 15 empty bands) and 72 s (31 empty bands) on 4 vCPUs (AMD EPYC).", "Together these used 10 vCPU-minutes."]}}